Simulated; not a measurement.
{"formula": "NpSb2", "space_group": "Cmce", "property": "magnetic ground state among collinear orders", "method": {"name": "r²SCAN+rVV10", "program": "dft", "known_error": "On compounds of Ce, Yb and the actinides in our tests, it told rightly whether a magnet has a net moment or is an antiferromagnet in 29 of 41, and gave moments to 30 of 43 that have no magnetic order."}, "notes": ["The moments are spins alone, and a site's is that within a sphere whose radius is about 0.4 of its atom's shortest bond.", "A label such as Sb2 counts that element's sites, in the structure's order.", "The values with spin–orbit coupling rest on a further run, with no atom moved and the spins started along c. All the others leave it out. A small change in an actinide's spin doesn't show that the coupling matters little.", "A partly filled 5f shell has several states in r²SCAN, and a calculation can end in one that is up to 0.1 eV per atom above the lowest, with another gap and another ranking of the magnetic orders. In our tests, r²SCAN's volumes for metals with moments on uranium, plutonium or americium ran from 6% too small to 15% too large.", "The moments on neptunium are the spins alone, without the orbital moment, which opposes the spin and is usually as large or larger. The real moments on neptunium, and their order, may be quite different, and in many such metals they vanish.", "DFT can miss strong correlation in the 5f bands of neptunium, so the real states at the Fermi level may be quite different.", "r²SCAN+rVV10 can give a metal moments that are too large, or that the real one lacks, and can choose the wrong order."], "caution": "Some of these results are doubtful; see the notes after them.", "values": {"magnetic_order": "antiferromagnetic", "kind_of_order_is_decided_in_this_method": true, "net_moment_μB_per_formula_unit": 0.0, "site_moments_μB": {"Np": [3.75, -3.75], "Sb2": [0.06, -0.06]}, "with_spin_orbit": {"sizes_of_spin_moments_μB": {"Np": 3.56}}, "without_it_on_the_same_k_points": {"sizes_of_spin_moments_μB": {"Np": 3.74}}, "list_of_orders_from_another_structure_or_filling": [{"order": "spins opposed in none of the Np–Np pairs at 4.23 Å, half at 4.36 Å, half at 5.83 Å and 2/3 at 5.86 Å", "energy_meV_per_magnetic_atom": -135}, {"order": "spins opposed in all of the Np–Np pairs at 4.23 Å, half at 4.36 Å, half at 5.83 Å and 1/3 at 5.86 Å", "energy_meV_per_magnetic_atom": -134}, {"order": "the ground state's order (spins opposed in none of the Np–Np pairs at 4.23 Å, none at 4.36 Å, all at 5.83 Å and 2/3 at 5.86 Å)", "energy_meV_per_magnetic_atom": -2.1}, {"order": "parallel spins", "energy_meV_per_magnetic_atom": 0}]}, "structure": {"cell": {"a": 6.221, "b": 6.096, "c": 17.869}, "sites": [["Np", "8f", 0, 0.1406, 0.1101], ["Sb", "8e", 0.25, 0.3778, 0.25], ["Sb", "8f", 0, 0.139, 0.4354]], "relaxed_in": "r²SCAN+rVV10", "starting_structure": "a calculated one from the Materials Project"}, "ground_state": {"method": "r²SCAN+rVV10", "program": "dft", "energy_above_hull_meV_per_atom": 0}, "notes_on_the_results": {"notes": ["By their coarse meshes of k-points, the list's energies can be several meV off.", "Spins are parallel out to 5.19 Å, and opposed in all of the Np–Np pairs at 5.86 Å and in 2/3 at 5.89 Å. The spins form (001) layers 3.9 to 5.0 Å apart, two up and two down.", "This is the lowest state found from 11 collinear starts. The list's distances and energies, per Np, are from rougher runs with fewer k-points, on the structure to which parallel spins first relaxed. With the two compared states relaxed and with the full k-points, this state lies 7.0 meV per Np below parallel spins. The order that is lowest in the list ends 10.1 meV per Np above this one. The list leaves out further states, from +5.7 up.", "Parallel spins gain 149 meV per Np by a distortion that changes the crystal's symmetry, to which an opposed order led, and the comparison allows for that. Much of that gain may come from another filling of the f orbitals, and not from the atoms' moves.", "A distortion to a lower symmetry shifts atoms by up to 0.03 Å, which is averaged out in the structure that is given.", "The list is from before parallel spins gained 149 meV per Np, so its differences hold much of that gain, and aren't couplings of the spins."]}}